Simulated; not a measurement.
{"fragment": "CH3C(CH3)CH3", "formula": "C4H9", "face": "CsCl-type RuSi(110)", "about": "Part of a network of reactions for the thermal atomic layer deposition of RuSi on itself. The slab was cut from the crystal at rev-vdW-DF2's lattice (a = 2.931 Å), and is 6.3 Å thick, with its lowest 50% of atoms held and Ru and Si outermost. In rev-vdW-DF2 it had the lowest surface energy of 8 endings of 5 low-index faces that aren't polar, each in its smallest cell, at chemical potentials midway between those of the film's equilibria with its two neighbouring solids. In rev-vdW-DF2's tests of this slab with Cl, CO and an adatom, a finer k-mesh than the energies' moved an energy of adsorption by up to 0.03 eV (1.5%), a wider cell (where the site was the same) by 0.02 eV (1.1%), and more held layers by 0.04 eV (2.2%), where the percentages are of those energies' mean size. The film is taken to be this form of the crystal, though it may grow in another, or be amorphous.", "method": "Plane-wave PAW DFT. rev-vdW-DF2 made the structures and vibrations, from starts that learned potentials proposed, and r²SCAN+rVV10, optB88-vdW and RPBE are single points on those structures. optB88-vdW is close kin to rev-vdW-DF2, so their agreement shows little, and RPBE has no dispersion, so it binds large fragments too weakly. A star marks what is adsorbed. Each fragment is alone in its cell on a clean face, where a film that grows is crowded and rough. Energies are electronic, with no zero-point energy unless they say so. The slab is Ru32Si32, with its lowest 32 atoms held, in a cell of 0.97 nm² by 25 Å, with a dipole correction. Its k-mesh is 2×2 shifted for structures and 3×3 for energies, which are extrapolated from a Gaussian smearing of 0.2 eV. Each energy had a search for lower electronic states. rev-vdW-DF2's also tested for a magnet, and the other methods have spin only where it found one. Free molecules and solids were relaxed in rev-vdW-DF2 too, in cells and meshes of their own, and each method has one cutoff for them and the slab. Atoms count as bonded within 1.22 times the sum of their covalent radii plus 0.1 Å, and hollows of different stacking aren't told apart. Wavenumbers are with the slab held still, so by the reduced mass the stretch of a bond to one of its atoms is too low, by up to about half where that atom is much the lighter.", "search": "The learned potential PET-MAD relaxed 112 starts, which were made by docking it at random sites. It then tried 64 changes to the lowest. Another learned potential relaxed 144 more starts. DFT relaxed 5 of the proposed structures.", "known_errors": ["Against 9 binding energies of H, O and small molecules on Ru, Rh and Ir, derived from measurements, the mean absolute error was 0.33 eV (29% of the mean size) in rev-vdW-DF2, 0.49 (43%) in r²SCAN+rVV10, 0.33 (29%) in optB88-vdW and 0.29 (25%) in RPBE. In rev-vdW-DF2, all of them were too strong. RPBE's error is mostly that of NH₃ and two alkanes, which it binds too weakly or not at all. In rev-vdW-DF2, 7 differences between them of over 0.2 eV (0.61 on average) were 25% off, and 100% had the right sign. So rev-vdW-DF2 missed our pass mark (0.2 eV and 25%, with differences under 50% off and 85% right in sign). Trends between faces are barely tested. No measured case had a halogen, a precursor or a large ligand, or was on Mo or a compound.", "A random 75 early fragments were searched again, about three times as hard and from another seed. In rev-vdW-DF2 that found a state over 0.1 eV lower (3% of a mean formation energy) in 6 of them, by at most 0.8 eV. The larger ones among them had had about 50 to 65 starts on PET-MAD, where later ones have 112."], "formation_energy_eV": {"reaction": "4 CH4(g) → CH3C(CH3)CH3* + 3.5 H2(g)", "rev-vdW-DF2": 2.31, "r²SCAN+rVV10": 2.59, "optB88-vdW": 2.13, "RPBE": 3.63, "range": "1.50 eV, 56% of their mean size (0.46 eV without RPBE)", "signs": "agree"}, "in_rev-vdW-DF2": {"bonded": "C to 1 Si", "bonds_to_the_slab_Å": {"C5–Si(s)": [1.98]}, "own_bonds_Å": {"C1–C5": 1.53, "C5–C6": 1.53, "C5–C10": 1.53}, "bader_charge_e": -0.58, "bader_charges_e": {"C1": 0.01, "C5": -0.52, "C6": 0.01, "C10": 0.01}, "work_function_eV": {"clean": 5.14, "with_it": 4.76}, "largest_move_of_a_slab_atom_Å": 0.7, "poses_and_their_eV_above_it_on_the_structures_mesh": [["C to 1 Si", 0.0], ["C to 1 Ru", 0.12]], "structure_Å": "C1 0.00 0.00 3.18; H2 -0.88 0.56 2.83; H3 -0.12 -1.05 2.88; H4 -0.01 0.03 4.29; C5 1.31 0.61 2.67; C6 2.50 -0.22 3.18; H7 2.51 -0.22 4.28; H8 3.46 0.20 2.83; H9 2.44 -1.26 2.83; C10 1.43 2.05 3.18; H11 0.60 2.69 2.82; H12 1.40 2.06 4.28; H13 2.37 2.52 2.87; Si(s) 1.30 0.61 0.70"}, "run_times": ["a search for a fragment's poses with the learned potential PET-MAD (77 atoms): 322 s on 16 vCPUs (AMD EPYC).", "relaxations with a learned potential, and not DFT (77 atoms): 16 s on one shared H100.", "rev-vdW-DF2 relaxation of a slab, 6 runs (64 to 77 atoms): 22 to 188 s each on 16 vCPUs (AMD EPYC).", "rev-vdW-DF2 single point on a slab, with a search for lower electronic states, 3 runs (64 to 77 atoms): 13 to 174 s each on 16 vCPUs (AMD EPYC).", "r²SCAN+rVV10 single point on a slab, with a search for lower electronic states, 2 runs (64 to 77 atoms): 79 to 84 s each on 16 vCPUs (AMD EPYC).", "optB88-vdW single point on a slab, with a search for lower electronic states, 2 runs (64 to 77 atoms): 22 to 37 s each on 16 vCPUs (AMD EPYC).", "RPBE single point on a slab, with a search for lower electronic states, 2 runs (64 to 77 atoms): 19 to 43 s each on 16 vCPUs (AMD EPYC).", "rev-vdW-DF2 force constants of an adsorbate by finite differences in the DFT code, 3 runs (77 atoms): 266 to 300 s each on 16 vCPUs (AMD EPYC)."]}